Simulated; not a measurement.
{"formula": "InOCl", "space_group": "Pmmn", "property": "Seebeck coefficient against doping and temperature", "of": {"carriers": "electrons"}, "method": {"name": "Boltzmann equation at a constant relaxation time, on HSE06's bands with spin–orbit coupling, as our own script fitted them to its levels and r²SCAN's", "program": "The DFT code and BoltzTraP2 26.3.1", "known_error": "In our only tests with gaps over 1 eV in r²SCAN, on three oxides and TiCoSb, whose gaps reach 2.2 eV, it fell short of all 14 measured coefficients, typically by a third. Our checks add no k-points between the lines that a note describes, so a value can occasionally be off by several times what they show, above all where many bands cross near an edge, as in a supercell."}, "notes": ["Each mass is that of one parabolic band with as many electrons and the same conductivity or Seebeck coefficient.", "The values without an axis are for grains of all orientations side by side.", "While one sign of carrier conducts, the coefficient depends on how the relaxation time changes with energy, and not on its length. The second set of values has scattering in proportion to the density of states, which in doped crystals missed measurements by more, nearly always falling short, and sometimes had the wrong sign.", "The highest power factor is sought among the dopings of 10¹⁷ to 10²¹ per cm³ that give the coefficient the carriers' own sign, and leave the Fermi level within 0.5 eV of the gap.", "Doping only moves the Fermi level in the static crystal's bands, which is crude at 10²¹ per cm³. Phonon drag and polarons are left out, and whether the crystal can be so doped or so heated isn't calculated.", "The remaining notes are on the crystal's structure and ground state.", "The gap in r²SCAN+rVV10 is typically 20 to 30% too narrow, by our tests."], "caution": "Some of these results are doubtful; see the notes after them.", "structure": {"origin_choice": 2, "cell": {"a": 3.533, "b": 4.077, "c": 8.064}, "sites": [["In", "2a", 0.25, 0.25, 0.1233], ["O", "2b", 0.25, 0.75, 0.0459], ["Cl", "2b", 0.25, 0.75, 0.6535]], "relaxed_in": "r²SCAN+rVV10", "starting_structure": "a calculated one from the Materials Project"}, "values": {"net_doping_per_cm3": [1e+18, 1e+19, 1e+20, 1e+21], "seebeck_coefficient_microvolt_per_K": {"300 K": [-357, -172, -49, null], "600 K": [-448, -254, -94, null], "900 K": [-502, -306, -132, null]}, "seebeck_coefficient_with_scattering_by_density_of_states_microvolt_per_K": {"300 K": [-312, -132, -28, null], "600 K": [-399, -207, -58, null], "900 K": [-449, -254, -85, null]}, "seebeck_coefficient_by_axis_microvolt_per_K": {"a": {"300 K": [-357, -172, -50, null], "600 K": [-448, -255, -95, null], "900 K": [-503, -308, -134, null]}, "b": {"300 K": [-358, -173, -51, null], "600 K": [-450, -256, -97, null], "900 K": [-506, -310, -137, null]}, "c": {"300 K": [-356, -170, -47, null], "600 K": [-445, -251, -89, null], "900 K": [-495, -299, -122, null]}}, "conductivity_over_relaxation_time_1e18_per_ohm_m_s": {"300 K": [0.08, 0.79, 7.3, null], "600 K": [0.077, 0.76, 7.1, null], "900 K": [0.074, 0.73, 6.9, null]}, "conductivity_over_relaxation_time_by_axis_1e18_per_ohm_m_s": {"a": {"300 K": [0.094, 0.93, 8.5, null], "600 K": [0.09, 0.89, 8.3, null], "900 K": [0.087, 0.86, 8.1, null]}, "b": {"300 K": [0.082, 0.81, 7.6, null], "600 K": [0.08, 0.79, 7.5, null], "900 K": [0.077, 0.77, 7.4, null]}, "c": {"300 K": [0.065, 0.64, 5.6, null], "600 K": [0.061, 0.61, 5.4, null], "900 K": [0.058, 0.57, 5.1, null]}}, "fermi_level_above_the_conduction_band_bottom_eV": {"300 K": [-0.04, 0.03, 0.21, null], "600 K": [-0.14, -0.01, 0.2, null], "900 K": [-0.26, -0.07, 0.18, null]}, "conductivity_mass_in_electron_masses": {"300 K": [0.35, 0.36, 0.39, null], "600 K": [0.37, 0.37, 0.4, null], "900 K": [0.38, 0.38, 0.41, null]}, "seebeck_mass_in_electron_masses": {"300 K": [0.35, 0.35, 0.36, null], "600 K": [0.35, 0.35, 0.36, null], "900 K": [0.36, 0.36, 0.37, null]}, "highest_power_factor_over_relaxation_time_1e10_W_per_m_K2_s": {"300 K": 2.4, "600 K": 6.7, "900 K": 12}, "doping_at_that_power_factor_per_cm3": {"300 K": 2e+19, "600 K": 5e+19, "900 K": 9e+19}, "seebeck_coefficient_at_that_power_factor_microvolt_per_K": {"300 K": -132, "600 K": -132, "900 K": -139}, "gap_of_these_bands_eV": 4.0}, "ground_state": {"method": "r²SCAN+rVV10", "program": "dft", "energy_above_hull_meV_per_atom": 0, "magnetic_order": "none"}, "notes_on_the_results": {"notes": ["The bands are r²SCAN's, corrected by a fit to HSE06's own levels at 69 k-points. Near the edges the fit misses a point that is left out of it by about 6 meV, on average.", "The bands have a gap of 4.00 eV, against a gap of 3.12 eV in r²SCAN with spin–orbit coupling.", "Within 0.3 eV of their bottom, the conduction bands have minima at Γ (one valley).", "The sums count the calculated bands' states within 1.2 eV of the band edges, with BoltzTraP2's limit on the Fermi function's argument (fd._FD_XMAX) set to 60. For the second set, our script finds the mean squared velocity at each energy in bins of 0.005 meV, on up to eight randomly shifted k-meshes.", "BoltzTraP2 interpolated the bands from 895 k-points that symmetry leaves distinct, and misses further points near the edges by about 1 meV. The crystal's lattice planes lie up to 8.1 Å apart, so each k-point near a band edge was put on a line of 12 across the zone, at right angles to those planes. As a check, the sums were repeated with lines of half as many, and with a Fourier series that is smoother from one line to the next, each time with other random shifts. That changes the given tables of Seebeck coefficients and conductivities by 1% or less, with a coefficient's size taken as at least 86 μV/K and at most 500.", "A null Seebeck coefficient at one doping is where the Fermi level would lie over 0.5 eV beyond the gap, which wasn't calculated.", "The remaining notes are on the crystal's structure and ground state.", "Learned potentials relaxed some other structures of this formula and put them higher, and DFT didn't calculate them, so one may still be lower."]}, "run_times": {"this_property": ["r²SCAN single point, 2 runs (6 atoms): 5 s (80 k-points) and 7 s (336 k-points) on 4 vCPUs (AMD EPYC).", "r²SCAN single point with band energies, 4 runs (6 atoms, 80 k-points): from 5 s (bands at 16 k-points) to 9 s (bands at 109 k-points) on 4 vCPUs (AMD EPYC), summing to 25 s.", "r²SCAN+SOC single point with band energies, 3 runs (6 atoms, 80 k-points): from 8 s (bands at 191 k-points) to 13 s (bands at 210 k-points) on 16 vCPUs (AMD EPYC), summing to 30 s.", "r²SCAN+SOC single point with band energies, 3 runs (6 atoms, 80 k-points): from 9 s (bands at 9 k-points) to 11 s (bands at 7 k-points) on 4 vCPUs (AMD EPYC), summing to 31 s.", "Gaussian-process model of a hybrid's correction to the bands, 3 runs: 2 s each on 4 vCPUs (Intel Xeon), summing to 6 s.", "HSE06+SOC single point with band energies, 2 runs (6 atoms, 64 k-points, light settings): 40 s (bands at 20 k-points) and 43 s (bands at 27 k-points) on 16 vCPUs (AMD EPYC).", "r²SCAN+SOC single point with band energies, 2 runs (6 atoms, 80 k-points, bands at 250 k-points): 15 to 17 s each on 16 vCPUs (Intel Xeon).", "BoltzTraP2, band interpolation and Boltzmann transport, 3 runs (6 atoms, 8 bands): from 22 s to 45 s (both of those: 895 irreducible k-points) on 4 vCPUs, summing to 92 s.", "BoltzTraP2, band interpolation and search for valleys (6 atoms, 8 bands, 401 irreducible k-points): 4 s on 4 vCPUs (AMD EPYC).", "Together these used 50 vCPU-minutes."]}}